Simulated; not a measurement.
{"formula": "Rb2Tl2Te2Se", "space_group": "C2/m", "property": "orbital make-up of the electronic states", "method": {"name": "r²SCAN+rVV10, with Löwdin's projections of the states", "program": "our DFT code", "known_error": "In our tests on 61 crystals, our DFT code and VASP agreed within 0.05 eV on a centre and 1 point on a share nine times in ten, but another choice of orbitals often changes a share by 10 to 60% of itself, and typically moves a centre by 0.1 eV, or by 0.3 for an early metal's d and 0.7 for a metal's p."}, "notes": ["Our DFT code projects the states on free atoms' orbitals, made orthogonal by Löwdin's method, and our own script averages over energy, so counts and shares are approximate.", "A shell's centre is the mean energy of the middle 80% of its filled states, over all its element's atoms, and its marks are the means around their 10% and 90% points. Its count includes its share of the bonds, so a formally empty shell has one too.", "Energies are from the Fermi level, and states are counted down to −17 eV. A shell may have gaps between its marks, so its centre is a mean and needn't be a level. Weight in a distant band can pull a mark far out, and the centre too.", "Densities of states are of both spins, and are converged to about 5%, except beside narrow peaks and in dips. Those at the Fermi level are averaged over about 0.1 eV, so beside a steep edge they take in its tail.", "The empty d shell of Rb isn't projected on, though those of Ca, Sr and Ba are. So the other atoms' figures take in part of that weight, and can read up to about a fifth higher than they would beside one of those three.", "The rest of the states lies in shells that aren't named, such as most elements' outer s, or in no orbital, as between the atoms. Most metals' empty p shells aren't projected on, so their neighbours' counts and shares take in part of that weight.", "These states are calculated without spin–orbit coupling, which would split Rb 4p, Se 4p, Te 5p and Tl 6p."], "caution": "The crystal's structure or ground state is in some doubt; see the notes after the results.", "values": {"filled_shells": {"Rb 4p": {"electrons_per_atom": 6.0, "centre_eV": -11.52, "lower_mark_eV": -11.7, "upper_mark_eV": -11.3}, "Tl 6s": {"electrons_per_atom": 1.6, "centre_eV": -5.57, "lower_mark_eV": -8.3, "upper_mark_eV": -1.0}, "Tl 6p": {"electrons_per_atom": 1.4, "centre_eV": null, "lower_mark_eV": null, "upper_mark_eV": -1.5}, "Te 5s": {"electrons_per_atom": 1.8, "centre_eV": -10.68, "lower_mark_eV": -12.0, "upper_mark_eV": -8.3}, "Te 5p": {"electrons_per_atom": 4.6, "centre_eV": -1.91, "lower_mark_eV": -4.4, "upper_mark_eV": -0.6}, "Se 4p": {"electrons_per_atom": 4.8, "centre_eV": -1.94, "lower_mark_eV": -4.6, "upper_mark_eV": -1.3}}, "states_at_the_fermi_level_per_eV_per_atom": 0.032, "mean_states_per_eV_per_atom_in_ranges_from_the_fermi_level": {"−1.5 to 0 eV": 0.53, "−0.3 to 0 eV": 0.25, "0 to 0.3 eV": 0.041, "0 to 1.5 eV": 0.19}, "shares_at_the_fermi_level_percent": {"Te 5p": 64, "Tl 6s": 22, "Tl 6p": 6, "Se 4p": 2, "Te 5s": 1, "the rest": 5}, "states_at_the_fermi_level_per_eV_per_atom_of_its_element": {"Tl 6s": 0.025, "Tl 6p": 0.007, "Te 5s": 0.001, "Te 5p": 0.073, "Se 4p": 0.005}}, "structure": {"cell": {"a": 15.952, "b": 4.659, "c": 8.974, "beta": 123.06}, "sites": [["Rb", "4i", 0.4573, 0, 0.2279], ["Tl", "4i", 0.1931, 0, 0.2898], ["Te", "4i", 0.1623, 0, 0.6126], ["Se", "2a", 0, 0, 0]], "relaxed_in": "r²SCAN+rVV10", "starting_structure": "a calculated one from the Alexandria database"}, "ground_state": {"method": "r²SCAN+rVV10", "program": "our DFT code", "energy_above_hull_meV_per_atom": 50, "magnetic_order": "none"}, "notes_on_the_results": {"notes": ["Part of Tl 6p lies far down, among the s bands, which pull its lower mark down to −11.5 eV, and can pull its centre too, which comes out at −4.06 eV, so neither is given as a value.", "Within 1.5 eV of the Fermi level the density of states, per eV and atom and averaged over about 0.1 eV, is highest (1.65) at −1.35 eV. It stays above half of that from −2.63 to −1.23 eV, which reaches beyond those 1.5 eV. Within 1.5 eV of the Fermi level it is lowest (0.000) at the upper end of that range.", "The remaining notes are on the crystal's structure and ground state.", "The ground state's bands, in r²SCAN+rVV10, touch or overlap only slightly, and that functional can close a real gap."]}, "run_times": {"this_property": ["Our DFT code, r²SCAN+rVV10 single point with density of states (7 atoms, 7×7×7 k-mesh, 16×16×16 k-mesh for the density of states): 2.3 min on 16 vCPUs (Intel Xeon)."]}}